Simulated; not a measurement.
{"material": "amorphous Si₆₂C₂₀H₁₃O₅ at 2.374 g/cm³", "family": "covalent amorphous films", "design": {"base": "Si", "second": "C", "second_percent": 20, "third": "O", "third_percent": 5, "fourth": "H", "fourth_percent": 13, "packing": 100}, "nominal_atomic_percent": {"C": 20.0, "H": 13.0, "O": 5.0, "Si": 62.0}, "method": "One cell of this glass, which learned potentials quenched from the melt and DFT then relaxed. One cell's values scatter about the glass's. Springs hindered gas molecules from forming while it was hot, and O from bonding to C or H. The density is an input. So fast a quench leaves far more dangling bonds than a real film has, and the composition may really crystallise or unmix. VASP then calculated the cells in r²SCAN+rVV10 at one k-point, without spin. A cell counts as relaxed if no force is over 0.15 eV/Å. A learned potential proposes how the ions follow a strain or a field, and directions in which it slides are pinned. That can leave one cell's modulus a fifth too high. The moduli are Voigt's averages, an upper bound. Neighbours are counted within 0.4 Å of the sum of their covalent radii but not across four-membered rings, and their means are over the atoms other than hydrogen. The mean bond length averages each kind of bond's median, and leaves out bonds to hydrogen. The formation energy is from the elements' crystals and molecules, whose runs had their own cutoff and k-meshes, with no correction. The electrons' responses are plain r²SCAN's. The spectrum is of independent electrons on a finer mesh, with the empty bands raised by HSE06's shift. The index is at 633 nm, from ε∞ in a finite field, with that spectrum's dispersion. A defect's absorption can pull a cell's index below √ε∞.", "check_against_measurements": {"summary": "Against measurements on deposited films, at their measured densities, this method's mean error, and its root-mean-square error in a change, were: Young's modulus 15% high and 31% (9 cases, and 4 with no value); index 31% high and 76% (10 cases, and 7 with no value); dielectric constant κ 4% low and 23% (13 cases, and 1 with no value). Over amorphous materials of all sorts, they were 1% high and 2% for 50 bond lengths, and 1% high and 13% for 53 coordination numbers. The index did no better than predicting no change. No formation energy or thermal conductivity was compared.", "properties": {"Young's modulus": {"bar": "missed, with an error in a change of 31%, against a bar of 22% and 143% for predicting no change", "least_change_taken_as_resolved": "37%"}, "dielectric constant κ": {"bar": "missed, with an error in a change of 23%, against a bar of 15% and 40% for predicting no change", "least_change_taken_as_resolved": "27%"}, "mean bond length": {"bar": "missed, with an error in a change of 2.7% among films, against a bar of 2% and 22% for predicting no change", "least_change_taken_as_resolved": "4%"}, "mean coordination number": {"bar": "missed, with an error in a change of 13% (15% among films), against a bar of 10% and 69% for predicting no change", "least_change_taken_as_resolved": "17%"}}, "failed": {"refractive index": "an error in a change of 76%, against a bar of 3.5% and 18% for predicting no change"}}, "atoms_in_the_cell": {"C": 21, "H": 14, "O": 6, "Si": 66}, "density_g_per_cm3": 2.374, "youngs_modulus_gpa": 120.428, "mean_coordination": 3.806, "mean_bond_length_angstrom": 2.134, "formation_energy_ev_per_atom": -0.005, "pressure_gpa": 1.458, "bulk_modulus_gpa": 78.488, "shear_modulus_gpa": 48.393, "failures": [], "structure_from_the_learned_potential": {"cubic_cell_side_angstrom": 11.573, "positions_angstrom": {"C": [[2.909, 6.314, 3.153], [6.96, 10.348, 5.553], [4.713, 3.71, 2.918], [5.594, 2.38, 5.377], [7.297, 4.234, 3.779], [5.417, 8.252, 7.211], [3.692, 5.338, 0.542], [4.165, 8.789, 4.569], [7.307, 7.107, 3.077], [7.543, 11.514, 5.15], [8.06, 2.872, 3.803], [5.891, 6.552, 2.809], [6.628, 4.56, 0.614], [5.77, 10.926, 2.509], [5.994, 0.878, 2.646], [7.91, 4.555, 0.249], [4.206, 2.351, 11.046], [4.783, 5.616, 5.435], [2.762, 6.395, 0.184], [10.452, 1.378, 5.206], [3.581, 2.013, 0.613]], "H": [[8.686, 4.546, 1.023], [6.715, 1.151, 1.857], [4.465, 8.272, 7.751], [5.682, 10.72, 1.438], [6.654, 10.368, 2.829], [7.818, 7.242, 2.118], [7.307, 8.089, 3.56], [5.287, 2.544, 11.067], [5.541, 7.014, 1.893], [2.158, 6.128, 3.931], [6.155, 8.545, 7.965], [7.654, 9.643, 6.041], [3.148, 7.137, 11.05], [6.007, 2.363, 6.391]], "O": [[6.901, 9.064, 11.296], [4.694, 8.516, 1.006], [4.653, 11.099, 9.993], [4.425, 8.625, 10.041], [2.821, 10.071, 0.085], [5.926, 6.758, 11.025]], "Si": [[6.813, 1.441, 4.248], [5.249, 9.587, 5.89], [3.026, 0.573, 3.615], [9.27, 9.627, 8.913], [10.608, 0.919, 3.397], [10.349, 3.031, 10.317], [9.339, 2.531, 2.342], [1.433, 0.934, 9.751], [7.307, 0.737, 11.105], [2.407, 8.886, 5.404], [0.506, 3.784, 0.069], [3.492, 9.972, 10.154], [3.229, 9.187, 1.41], [3.991, 11.374, 6.792], [8.045, 6.269, 6.426], [3.299, 4.681, 2.233], [5.529, 4.056, 4.615], [3.092, 5.044, 6.097], [11.222, 6.34, 6.178], [1.545, 10.289, 8.982], [1.127, 1.198, 2.525], [9.323, 11.546, 5.775], [8.846, 4.13, 7.044], [3.416, 2.149, 9.334], [10.145, 10.757, 0.344], [5.515, 8.272, 11.209], [5.257, 5.252, 11.142], [5.396, 4.949, 8.775], [11.119, 1.668, 8.556], [4.429, 1.929, 2.33], [11.02, 4.378, 2.172], [8.218, 5.839, 4.162], [1.209, 5.848, 10.83], [3.352, 4.134, 8.202], [9.389, 1.461, 0.206], [1.995, 7.221, 1.77], [0.428, 1.49, 6.309], [5.776, 6.416, 6.905], [10.258, 9.339, 5.485], [9.476, 3.01, 5.106], [1.817, 6.923, 6.656], [4.478, 6.911, 4.012], [9.583, 7.833, 7.275], [8.051, 10.153, 10.886], [11.016, 7.344, 11.029], [1.731, 1.748, 0.38], [0.558, 9.276, 4.074], [3.852, 1.663, 5.47], [1.441, 3.436, 3.035], [10.658, 10.311, 2.574], [10.138, 8.175, 3.39], [11.196, 6.808, 1.756], [9.24, 0.229, 8.077], [4.975, 0.547, 8.717], [8.587, 4.516, 10.099], [7.214, 1.206, 8.862], [1.987, 3.117, 5.324], [4.141, 10.189, 3.236], [6.17, 4.717, 2.368], [10.419, 5.079, 4.358], [10.942, 4.85, 7.974], [1.561, 5.511, 8.609], [7.215, 3.495, 8.556], [9.738, 6.389, 9.318], [1.724, 10.844, 6.706], [11.23, 9.534, 10.196]]}}, "structure_relaxed_by_dft": {"cubic_cell_side_angstrom": 11.573, "positions_angstrom": {"C": [[2.9, 6.294, 3.134], [6.959, 10.333, 5.549], [4.687, 3.704, 2.923], [5.597, 2.398, 5.383], [7.307, 4.246, 3.768], [5.396, 8.259, 7.235], [3.676, 5.343, 0.513], [4.16, 8.785, 4.577], [7.302, 7.103, 3.021], [7.532, 11.517, 5.159], [8.066, 2.866, 3.789], [5.877, 6.537, 2.798], [6.612, 4.527, 0.601], [5.755, 10.907, 2.517], [5.994, 0.859, 2.655], [7.915, 4.589, 0.269], [4.2, 2.4, 11.027], [4.769, 5.612, 5.442], [2.774, 6.403, 0.144], [10.471, 1.356, 5.205], [3.604, 2.021, 0.61]], "H": [[8.662, 4.618, 1.075], [6.733, 1.132, 1.868], [4.424, 8.279, 7.748], [5.676, 10.699, 1.44], [6.63, 10.334, 2.852], [7.801, 7.227, 2.047], [7.302, 8.094, 3.494], [5.276, 2.633, 11.022], [5.484, 6.978, 1.885], [2.14, 6.123, 3.915], [6.123, 8.555, 8.006], [7.663, 9.63, 6.034], [3.17, 7.141, 11.011], [6.006, 2.388, 6.404]], "O": [[6.938, 9.054, 11.33], [4.699, 8.506, 1.024], [4.678, 11.135, 10.016], [4.466, 8.65, 10.063], [2.859, 10.081, 0.106], [5.947, 6.762, 11.068]], "Si": [[6.805, 1.443, 4.253], [5.254, 9.584, 5.898], [3.031, 0.565, 3.63], [9.268, 9.657, 8.93], [10.61, 0.906, 3.383], [10.351, 3.007, 10.317], [9.328, 2.519, 2.331], [1.443, 0.907, 9.769], [7.286, 0.724, 11.163], [2.416, 8.908, 5.453], [0.511, 3.764, 0.052], [3.523, 9.997, 10.168], [3.224, 9.162, 1.411], [4.025, 11.385, 6.814], [8.036, 6.29, 6.38], [3.259, 4.654, 2.238], [5.533, 4.067, 4.614], [3.078, 5.02, 6.115], [11.196, 6.416, 6.095], [1.586, 10.276, 8.985], [1.131, 1.159, 2.518], [9.31, 11.554, 5.795], [8.831, 4.129, 7.026], [3.414, 2.144, 9.324], [10.206, 10.745, 0.383], [5.544, 8.28, 11.237], [5.283, 5.254, 11.098], [5.406, 4.961, 8.761], [11.14, 1.662, 8.566], [4.45, 1.922, 2.319], [10.98, 4.355, 2.125], [8.248, 5.858, 4.115], [1.167, 5.851, 10.833], [3.347, 4.125, 8.216], [9.392, 1.43, 0.212], [1.975, 7.208, 1.752], [0.443, 1.482, 6.318], [5.773, 6.428, 6.896], [10.219, 9.365, 5.507], [9.475, 2.985, 5.111], [1.794, 6.914, 6.652], [4.468, 6.903, 4.007], [9.53, 7.868, 7.258], [8.087, 10.157, 10.962], [10.978, 7.366, 11.018], [1.748, 1.73, 0.385], [0.557, 9.262, 4.132], [3.855, 1.681, 5.484], [1.401, 3.411, 3.019], [10.685, 10.273, 2.616], [10.186, 8.105, 3.461], [11.17, 6.82, 1.731], [9.227, 0.262, 8.094], [5.001, 0.566, 8.722], [8.612, 4.545, 10.126], [7.232, 1.234, 8.918], [1.97, 3.114, 5.321], [4.119, 10.179, 3.238], [6.159, 4.701, 2.358], [10.459, 5.023, 4.371], [10.961, 4.878, 7.86], [1.55, 5.497, 8.608], [7.234, 3.513, 8.574], [9.793, 6.372, 9.267], [1.76, 10.874, 6.728], [11.254, 9.565, 10.188]]}}, "run_times": ["melt and quenches on learned NEPs in LAMMPS, and an anneal on PET-MAD-S 1.6, 6 runs (106 to 110 atoms): 3,711 to 5,839 s each on 4 vCPUs (AMD EPYC, Intel Xeon).", "r²SCAN+rVV10 relaxation in VASP, 5 runs (106 to 110 atoms): 366 to 942 s each on 16 vCPUs (AMD EPYC).", "r²SCAN response to a field in VASP, with no result: 74 s on 16 vCPUs (AMD EPYC).", "r²SCAN+rVV10 elastic constants in VASP, 5 runs (106 to 110 atoms): 756 to 1,609 s each on 16 vCPUs (AMD EPYC, Intel Xeon).", "HSE06 levels in VASP, 3 runs (106 to 110 atoms): 117 to 150 s each on 16 vCPUs (AMD EPYC).", "r²SCAN optical spectrum in VASP, 3 runs (106 to 110 atoms): 561 to 924 s each on 16 vCPUs (AMD EPYC).", "r²SCAN response to a field in VASP, 2 runs (106 to 110 atoms): 2,113 to 2,523 s each on 16 vCPUs (AMD EPYC).", "r²SCAN+rVV10 force constants in VASP, 2 runs (106 to 110 atoms): 678 to 738 s each on 16 vCPUs (AMD EPYC, Intel Xeon).", "r²SCAN response to a field in VASP (again, by damped steps, as the Born charges had missed their sum rule) (106 atoms): 5,357 s on 16 vCPUs (AMD EPYC)."]}